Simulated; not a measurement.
{"formula": "Gd2ReB6", "space_group": "Pbam", "property": "electric field gradients and quadrupole couplings", "method": {"name": "r²SCAN", "program": "dft", "known_error": "In our tests on 74 crystals, none a known magnet or with a U, 83 quadrupole couplings lay typically 10% from the measured ones, but small ones can be far off, and in four salts with nearly degenerate d orbitals Fe's Mössbauer splittings were mostly 1.6 to 3 times too large."}, "notes": ["The gradients are for atoms at rest. Vzz is the tensor's principal value of largest size. A coupling is the size of eQVzz/h, for the isotope's tabulated quadrupole moment Q (Stone, IAEA, INDC(NDS)-0833, 2021). A site's number counts its element's sites in the structure's order. The gradients are calculated with harder PAW data than usual, which can change the gradients at elements other than Re by about a tenth.", "Spin–orbit coupling is left out, which can move the gradients at and beside Gd and Re. In our tests it moved some heavy elements' by next to nothing, and Bi's in Bi₂Se₃ by over half.", "The gradient at Gd1 and Gd2 is less sure than the known error says: in our tests on three metals, Gd's was 0.4 to 1.6 times the measured one.", "The gradients are those of the magnetic state, whose order, uneven filling of the orbitals or slight distortion can give a site a gradient or an asymmetry that the structure's symmetry forbids. Where it makes a site's atoms differ, the largest is given. An NQR line leaves out the hyperfine field of that order, which would split it.", "The remaining notes are on the crystal's structure and ground state.", "r²SCAN can choose the wrong magnetic order in a metal."], "caution": "Some of these results are doubtful; see the notes after them.", "structure": {"cell": {"a": 9.222, "b": 11.602, "c": 3.714}, "sites": [["Gd", "4g", 0.0574, 0.1301, 0], ["Gd", "4g", 0.1757, 0.414, 0], ["Re", "4g", 0.1384, 0.6792, 0], ["B", "4h", 0.0162, 0.2882, 0.5], ["B", "4h", 0.0536, 0.5677, 0.5], ["B", "4h", 0.1014, 0.9716, 0.5], ["B", "4h", 0.1311, 0.8134, 0.5], ["B", "4h", 0.2094, 0.2343, 0.5], ["B", "4h", 0.2476, 0.5822, 0.5]], "relaxed_in": "r²SCAN", "starting_structure": "a calculated one from the Open Quantum Materials Database"}, "values": {"sites": {"Gd1": {"Vzz_1e21_V_per_m2": 3.19, "asymmetry": 0.5, "isotope": "155Gd", "quadrupole_coupling_size_MHz": 97.8, "highest_NQR_line_MHz": 50.9}, "Gd2": {"Vzz_1e21_V_per_m2": -5.38, "asymmetry": 0.84, "isotope": "155Gd", "quadrupole_coupling_size_MHz": 165, "highest_NQR_line_MHz": 91.8}, "Re": {"Vzz_1e21_V_per_m2": 8.83, "asymmetry": 0.32, "Vzz_axis": "at 75° to its shortest bond (to B)", "isotope": "187Re", "quadrupole_coupling_size_MHz": 414, "highest_NQR_line_MHz": 122}, "B1": {"Vzz_1e21_V_per_m2": 0.3, "asymmetry": 0.85, "isotope": "11B", "quadrupole_coupling_size_MHz": 0.297, "highest_NQR_line_MHz": 0.166}, "B2": {"Vzz_1e21_V_per_m2": 0.6, "asymmetry": 0.91, "isotope": "11B", "quadrupole_coupling_size_MHz": 0.588, "highest_NQR_line_MHz": 0.332}, "B3": {"Vzz_1e21_V_per_m2": -0.6, "asymmetry": 0.37, "isotope": "11B", "quadrupole_coupling_size_MHz": 0.592, "highest_NQR_line_MHz": 0.303}, "B4": {"Vzz_1e21_V_per_m2": 0.72, "asymmetry": 0.93, "isotope": "11B", "quadrupole_coupling_size_MHz": 0.702, "highest_NQR_line_MHz": 0.398}, "B5": {"Vzz_1e21_V_per_m2": 0.67, "asymmetry": 0.9, "isotope": "11B", "quadrupole_coupling_size_MHz": 0.658, "highest_NQR_line_MHz": 0.37}, "B6": {"Vzz_1e21_V_per_m2": 0.32, "asymmetry": 0.97, "isotope": "11B", "quadrupole_coupling_size_MHz": 0.312, "highest_NQR_line_MHz": 0.179}}}, "ground_state": {"method": "r²SCAN", "program": "dft", "energy_above_hull_meV_per_atom": 0, "magnetic_order": "ferromagnetic", "kind_of_order_is_decided_in_this_method": false}, "notes_on_the_results": {"notes": ["By Löwdin's projections, Re's d orbitals hold 5.76 electrons, and dxy + dx²−y² − (dxz + dyz)/2 − dz² is −0.03, with z along the axis of Vzz. These counts move charge from anions to cations, so they compare only between sites with like neighbours, and to about 0.03 electron. A positive imbalance makes Vzz more positive, but uneven p orbitals, which aren't counted, often outweigh it.", "At Gd1, Gd2, B1, B2, B3, B4, B5 and B6, a coarser mesh of k-points may change the gradient by up to a quarter, or by 0.04 × 10²¹ V/m² where it is small.", "Where the asymmetry is near 1, Vzz's sign and axis say little.", "The remaining notes are on the crystal's structure and ground state.", "The magnetic order is undecided, since the lowest states are too close to rank with confidence."]}, "run_times": {"this_property": ["r²SCAN single point with electric field gradients, 2 runs (36 atoms, spin-polarised, 800 eV cutoff): 2.9 min (144 k-points) and 4.8 min (240 k-points) on 16 vCPUs (AMD EPYC).", "r²SCAN single point (36 atoms, 240 k-points, spin-polarised): 2.9 min on 16 vCPUs (AMD EPYC).", "Together these used 2.8 vCPU-hours."]}}